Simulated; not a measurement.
{"formula": "CuGaTe2", "space_group": "R3m", "property": "surface energy and work function", "of": {"face": "(1 0 -1 1)", "terminations": ["Te, with Ga at 1.41 Å beneath it as cut", "Cu, with Te at 1.31 Å beneath it as cut"]}, "method": {"name": "r²SCAN+rVV10 on a slab", "program": "dft", "known_error": "In our r²SCAN tests, work functions were 0.2 eV too low on average and up to 0.7 (37 faces of 16 crystals), and five elements' mean surface energies within 21% of measurement; compounds' are untested."}, "notes": ["The surface stress is rough: in our test on one face of a metal, it went from 0.8 to 1.9 N/m with the mesh and the thickness.", "The cut breaks 6.7 Cu–Te (2.53 to 2.60 Å) and 3.4 Ga–Te (2.72 Å) bonds per nm², for the two new faces together.", "The slab's two sides differ, so its energy and stress are their means, and any pair of numbers is in the order of the terminations.", "The slab is bare and stoichiometric. A learned potential (PET-OMat) chose its cut and starting positions, from which r²SCAN+rVV10 relaxed it, with its middle held. A reconstruction may have been missed, and no other thickness was tried.", "The values leave out spin–orbit coupling.", "The remaining notes are on the crystal's structure and ground state.", "r²SCAN+rVV10 puts Cu's and Ag's filled d levels too high, so such a compound's gap is typically 0.6 to 1.1 eV too narrow, and can close."], "caution": "Some of these results are doubtful; see the notes after them.", "values": {"mean_surface_energy_J_per_m2": 0.55, "work_function_eV": [5.68, 4.27], "mean_tensile_surface_stress_averaged_over_directions_N_per_m": 0.7, "outer_atoms_move_out_from_slab_middle_A": [{"Te": -0.2}, {"Cu": -2.31}]}, "structure": {"cell": {"a": 4.258, "c": 20.685}, "sites": [["Cu", "3a", 0, 0, 0], ["Ga", "3a", 0, 0, 0.4849], ["Te", "3a", 0, 0, 0.3617], ["Te", "3a", 0, 0, 0.8743]], "relaxed_in": "r²SCAN+rVV10", "starting_structure": "a calculated one from the Materials Project", "slab": {"atoms": 32, "thickness_A": 14.5, "surface_cell": {"a": 7.32, "b": 8.52, "gamma": 73.1}}}, "ground_state": {"method": "r²SCAN+rVV10", "program": "dft", "energy_above_hull_meV_per_atom": 61, "magnetic_order": "none"}, "notes_on_the_results": {"notes": ["Relaxing forms new Cu–Cu bonds of 2.49 Å, and doubles the face's cell.", "It moves Cu atoms by up to 2.3 Å, so the values are of a face that has rearranged, and may no longer end as it was cut.", "Another cut of this face gives 0.54 J/m², as the mean of its two sides.", "Another cut of this face, which the learned potential puts about as low or lower, wasn't calculated to the end or failed a check.", "The remaining notes are on the crystal's structure and ground state.", "The crystal lies 61 meV per atom above another structure of this formula, a measured one (COD 1542204) in space group I-42d."]}, "run_times": {"this_property": ["The learned potential PET-OMat, first guess at the structure, which DFT may not use (4 atoms): 6 s on 4 vCPUs (AMD EPYC).", "The learned potential PET-OMat, screening and relaxations of candidate slabs, 3 runs (at most 112 atoms): from 38 s (1 face) to 1.9 min (12 faces) on 16 vCPUs (AMD EPYC), summing to 3.4 min.", "r²SCAN+rVV10 relaxation in a fixed cell, 5 runs (cell with vacuum): from 8 s (8 atoms, 81 k-points, 4 steps) to 3.2 min (32 atoms, 25 k-points, 6 steps) on 16 vCPUs (Intel Xeon), summing to 9.1 min.", "r²SCAN+rVV10 single point, 2 runs: 17 s (8 atoms, 169 k-points, cell with vacuum) and 49 s (4 atoms, 1,690 k-points) on 4 vCPUs (Intel Xeon).", "r²SCAN+rVV10 single point, 7 runs: from 51 s (8 atoms, 1,008 k-points) to 2.4 min (32 atoms, 56 k-points, cell with vacuum) on 16 vCPUs (Intel Xeon), summing to 11 min.", "Together these used 6.2 vCPU-hours.", "These runs were for 5 cuts of its faces together."]}}